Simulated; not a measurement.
{"fragment": "CH3CCHCCH", "formula": "C5H5", "face": "NiSi(111)", "about": "Part of a network of reactions for the thermal atomic layer deposition of NiSi on itself. The slab was cut from the crystal at rev-vdW-DF2's lattice (a = 5.156, b = 3.364, c = 5.600 Å), and is 8.2 Å thick, with its lowest 57% of atoms held and Ni and Si outermost. In rev-vdW-DF2 it had the lowest surface energy, by only 1 to 3%, of 39 endings of 9 low-index faces that aren't polar, each in its smallest cell, at chemical potentials midway between those of the film's equilibria with its two neighbouring solids. In rev-vdW-DF2's tests of this slab with Cl, CO and an adatom, a finer k-mesh than the energies' moved an energy of adsorption by up to 0.01 eV (0.8%), a wider cell (where the site was the same) by 0.009 eV (0.7%), and more held layers by 0.03 eV (2.3%), where the percentages are of those energies' mean size.", "method": "Plane-wave PAW DFT. rev-vdW-DF2 made the structures and vibrations, from starts that learned potentials proposed, and r²SCAN+rVV10, optB88-vdW and RPBE are single points on those structures. optB88-vdW is close kin to rev-vdW-DF2, so their agreement shows little, and RPBE has no dispersion, so it binds large fragments too weakly. A star marks what is adsorbed. Each fragment is alone in its cell on a clean face, where a film that grows is crowded and rough. Energies are electronic, with no zero-point energy unless they say so. The slab is Ni42Si48, with its lowest 51 atoms held, in a cell of 1.16 nm² by 25 Å, with a dipole correction. Its k-mesh is 2×2 shifted for structures and 3×3 shifted for energies, which are extrapolated from a Gaussian smearing of 0.2 eV. Each energy had a search for lower electronic states. rev-vdW-DF2's also tested for a magnet, and the other methods have spin only where it found one. Free molecules and solids were relaxed in rev-vdW-DF2 too, in cells and meshes of their own, and each method has one cutoff for them and the slab. Atoms count as bonded within 1.22 times the sum of their covalent radii plus 0.1 Å, and hollows of different stacking aren't told apart. Wavenumbers are with the slab held still, so by the reduced mass the stretch of a bond to one of its atoms is too low, by up to about half where that atom is much the lighter.", "search": "The learned potential PET-MAD relaxed 112 starts, which were made by docking it at random sites. It then tried 96 changes to the lowest. Another learned potential relaxed 144 more starts. DFT relaxed 3 of the proposed structures.", "known_errors": ["Against 9 binding energies of H, O and small molecules on Ru, Rh and Ir, derived from measurements, the mean absolute error was 0.33 eV (29% of the mean size) in rev-vdW-DF2, 0.49 (43%) in r²SCAN+rVV10, 0.33 (29%) in optB88-vdW and 0.29 (25%) in RPBE. In rev-vdW-DF2, all of them were too strong. RPBE's error is mostly that of NH₃ and two alkanes, which it binds too weakly or not at all. In rev-vdW-DF2, 7 differences between them of over 0.2 eV (0.61 on average) were 25% off, and 100% had the right sign. So rev-vdW-DF2 missed our pass mark (0.2 eV and 25%, with differences under 50% off and 85% right in sign). Trends between faces are barely tested. No measured case had a halogen, a precursor or a large ligand, or was on Mo or a compound.", "A random 75 early fragments were searched again, about three times as hard and from another seed. In rev-vdW-DF2 that found a state over 0.1 eV lower (3% of a mean formation energy) in 6 of them, by at most 0.8 eV. The larger ones among them had had about 50 to 65 starts on PET-MAD, where later ones have 112."], "first_starts_that_became_something_else_on_PET-MAD": {"cyclo[C(CH)C(CH3)CH]*": 1, "[CH3][C]12[CH][C]1[CH]2*": 1}, "formation_energy_eV": {"reaction": "5 CH4(g) → CH3CCHCCH* + 7.5 H2(g)", "rev-vdW-DF2": 4.4, "r²SCAN+rVV10": 4.77, "optB88-vdW": 4.41, "RPBE": 6.07, "range": "1.67 eV, 34% of their mean size (0.37 eV without RPBE)", "signs": "agree"}, "in_rev-vdW-DF2": {"bonded": "C to 2 Si; C to 1 Ni and 1 Si; C to 1 Ni; C to 1 Si", "bonds_to_the_slab_Å": {"C1–Si(s)": [1.9, 1.98], "C3–Si(s)": [1.9], "C3–Ni(s)": [2.09], "C4–Ni(s)": [2.19], "C6–Si(s)": [1.87]}, "own_bonds_Å": {"C1–C3": 1.48, "C3–C4": 1.44, "C4–C6": 1.4, "C6–C7": 1.5}, "bader_charge_e": -2.53, "bader_charges_e": {"C1": -1.19, "C3": -0.75, "C4": -0.07, "C6": -0.69, "C7": 0.02}, "work_function_eV": {"clean": 4.92, "with_it": 4.31}, "d_band_centre_of_the_bonded_atoms_when_clean_eV": -1.9, "largest_move_of_a_slab_atom_Å": 0.37, "poses_and_their_eV_above_it_on_the_structures_mesh": [["C to 2 Si; C to 1 Ni and 1 Si (×2); C to 1 Ni", -0.01], ["C to 2 Si; C to 1 Ni and 1 Si; C to 1 Ni; C to 1 Si", 0.0], ["C to 1 Ni and 1 Si; C to 2 Si; C to 1 Si", 0.22]], "structure_Å": "C1 0.00 0.00 0.88; H2 0.37 0.29 1.87; C3 -1.37 -0.56 0.81; C4 -2.38 -0.08 1.72; H5 -2.06 0.57 2.54; C6 -3.75 -0.32 1.54; C7 -4.76 0.25 2.49; H8 -4.33 1.04 3.13; H9 -5.14 -0.56 3.14; H10 -5.63 0.65 1.95; Si(s) -0.33 1.54 -0.31; Si(s) 1.29 -0.82 -0.25; Si(s) -1.68 -1.98 -0.41; Ni(s) -2.66 0.61 -0.35; Si(s) -4.17 -1.15 -0.09"}, "run_times": ["a search for a fragment's poses with the learned potential PET-MAD (100 atoms): 1,533 s on 16 vCPUs (AMD EPYC).", "relaxations with a learned potential, and not DFT (100 atoms): 26 s on one shared H100.", "rev-vdW-DF2 relaxation of a slab, 4 runs (90 to 100 atoms): 40 to 161 s each on 16 vCPUs (AMD EPYC).", "rev-vdW-DF2 single point on a slab, with a search for lower electronic states, 4 runs (90 to 100 atoms): 27 to 448 s each on 16 vCPUs (AMD EPYC).", "r²SCAN+rVV10 single point on a slab, with a search for lower electronic states, 2 runs (90 to 100 atoms): 126 to 200 s each on 16 vCPUs (AMD EPYC).", "optB88-vdW single point on a slab, with a search for lower electronic states, 2 runs (90 to 100 atoms): 44 to 48 s each on 16 vCPUs (AMD EPYC).", "RPBE single point on a slab, with a search for lower electronic states, 2 runs (90 to 100 atoms): 29 to 66 s each on 16 vCPUs (AMD EPYC).", "rev-vdW-DF2 force constants of an adsorbate by finite differences in the DFT code, 2 runs (100 atoms): 408 to 744 s each on 16 vCPUs (AMD EPYC)."]}